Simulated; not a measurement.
{"formula": "CaAu2Zn3", "space_group": "C2/m", "property": "plasma frequency and Fermi velocity", "method": {"name": "r²SCAN", "program": "The DFT code and BoltzTraP2 26.3.1", "known_error": "In our tests on 28 metals, its plasma frequencies missed the measured ones by 13% in the median and were mostly too high, most of all in the magnets Fe and FeSn, at 1.7 and 2.6 times the measured."}, "notes": ["BoltzTraP2 interpolated the bands from 5707 irreducible k-points. The sums over the Fermi surface are at 300 K, without spin–orbit coupling. The plasma frequency is Drude's, unscreened. All electrons are taken to have one mean free path λ, which isn't calculated. Correlations that make electrons heavier are left out."], "caution": "The crystal's structure or ground state is in some doubt; see the notes after the results.", "values": {"plasma_frequency_eV": 4.83, "rms_fermi_velocity_1e5_m_per_s": 7.72, "resistivity_times_mean_free_path_1e-16_ohm_m2": 17.4, "lowest_plasma_frequency_eV": 3.44, "highest_plasma_frequency_eV": 6.0, "resistivity_times_mean_free_path_along_best_axis_1e-16_ohm_m2": 11.9, "resistivity_times_mean_free_path_along_worst_axis_1e-16_ohm_m2": 29.9}, "structure": {"cell": {"a": 15.201, "b": 4.297, "c": 8.083, "beta": 117.54}, "sites": [["Ca", "4i", 0.147, 0, 0.0744], ["Au", "4i", 0.1911, 0, 0.6774], ["Au", "4i", 0.4807, 0, 0.8211], ["Zn", "4i", 0.0192, 0, 0.3589], ["Zn", "4i", 0.3106, 0, 0.5306], ["Zn", "4i", 0.3978, 0, 0.3131]], "relaxed_in": "r²SCAN", "starting_structure": "a calculated one from the Alexandria database"}, "ground_state": {"method": "r²SCAN", "program": "dft", "energy_above_hull_meV_per_atom": 61, "magnetic_order": "none"}, "notes_on_the_results": {"notes": ["The plasma frequency is 6.00 eV along b, 4.70 at 17° from a and 3.44 at 17° from the normal to the ab plane, with a root mean square of 4.83. On their own k-mesh, these sums have 0.29 states per eV and atom at the Fermi level.", "The resistivity times λ is 11.9 × 10⁻¹⁶ Ω m² along b, 18.1 at 17° from a and 29.9 at 17° from the normal to the ab plane, with a harmonic mean of 17.4.", "The remaining notes are on the crystal's structure and ground state.", "Another structure of this formula, one from Alexandria in space group P6/mmm, lies 56 meV per atom below the crystal."]}, "run_times": {"this_property": ["r²SCAN single point with band energies, 14 runs (12 atoms, 200 k-points): from 18 s (bands at 95 k-points) to 61 s (bands at 1,141 k-points) on 16 vCPUs (Intel Xeon), summing to 11 min.", "BoltzTraP2, band interpolation and Boltzmann transport, 4 runs (12 atoms): from 9 s (7 bands, 95 irreducible k-points) to 23 s (7 bands, 1,969 irreducible k-points) on 4 vCPUs (AMD EPYC), summing to 58 s.", "BoltzTraP2, band interpolation and Boltzmann transport (12 atoms, 8 bands, 5,707 irreducible k-points): 89 s on 32 vCPUs (AMD EPYC).", "Together these used 3.7 vCPU-hours."]}}